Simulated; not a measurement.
{"formula": "C11H14N2O3", "space_group": "P1", "property": "spin–orbit splittings at the band edges", "method": {"name": "r²SCAN with spin–orbit coupling", "program": "dft", "known_error": "In our tests on 11 semiconductors with no atom heavier than tellurium, r²SCAN's split-off energies were typically 5% under the measured ones (in Carrier and Wei, arXiv:cond-mat/0403409), while its gaps are usually too narrow, and its spin splittings have had only one test against measurement (Sakano et al., arXiv:1205.3005)."}, "notes": ["The bands, and so the gap, were made self-consistent with spin–orbit coupling, with no atom moved.", "Coordinates of k are in the reciprocal axes of the conventional cell.", "The remaining notes are on the crystal's structure and ground state.", "In a crystal of molecules, the gap in r²SCAN+rVV10 was typically 35 to 45% narrower than by G₀W₀ in our tests."], "structure": {"cell": {"a": 8.23, "b": 8.1, "c": 8.413, "alpha": 97.83, "beta": 95.59, "gamma": 95.5}, "sites": [["C", "1a", 0, 0, 0], ["C", "1a", 0.025, 0.1069, 0.5027], ["C", "1a", 0.0729, 0.7922, 0.1635], ["C", "1a", 0.1428, 0.1042, 0.0647], ["C", "1a", 0.1725, 0.2615, 0.0026], ["C", "1a", 0.217, 0.8975, 0.2321], ["C", "1a", 0.2515, 0.0522, 0.1833], ["C", "1a", 0.3671, 0.4772, 0.4844], ["C", "1a", 0.435, 0.6307, 0.0237], ["C", "1a", 0.4343, 0.7671, 0.9183], ["C", "1a", 0.4658, 0.9229, 0.4063], ["C", "1a", 0.5104, 0.392, 0.5201], ["C", "1a", 0.5466, 0.3413, 0.6721], ["C", "1a", 0.6134, 0.3587, 0.4004], ["C", "1a", 0.6206, 0.2242, 0.965], ["C", "1a", 0.6832, 0.2593, 0.7024], ["C", "1a", 0.7511, 0.2751, 0.4307], ["C", "1a", 0.7877, 0.2254, 0.5804], ["C", "1a", 0.8813, 0.7023, 0.5902], ["C", "1a", 0.9164, 0.5259, 0.1421], ["C", "1a", 0.9641, 0.8452, 0.05], ["C", "1a", 1.0176, 0.6066, 0.6472], ["H", "1a", 0.0832, 0.2217, 0.4683], ["H", "1a", 0.1187, 0.04, 0.5583], ["H", "1a", 0.0846, 0.282, 0.9029], ["H", "1a", 0.1243, 0.6243, 0.4358], ["H", "1a", 0.2172, 0.5194, 0.891], ["H", "1a", 0.3616, 0.1337, 0.234], ["H", "1a", 0.3496, 0.5166, 0.3651], ["H", "1a", 0.3105, 0.7885, 0.8726], ["H", "1a", 0.4986, 0.8819, 0.9874], ["H", "1a", 0.4512, 0.0468, 0.4694], ["H", "1a", 0.4648, 0.3669, 0.7635], ["H", "1a", 0.5223, 0.8482, 0.4901], ["H", "1a", 0.5428, 0.9348, 0.3089], ["H", "1a", 0.4975, 0.1616, 0.9218], ["H", "1a", 0.5005, 0.7302, 0.8147], ["H", "1a", 0.5851, 0.4004, 0.2847], ["H", "1a", 0.612, 0.3566, 1.0061], ["H", "1a", 0.6739, 0.1658, 0.0641], ["H", "1a", 0.7651, 0.6377, 0.6123], ["H", "1a", 0.8297, 0.2476, 0.337], ["H", "1a", 0.8012, 0.5706, 0.1738], ["H", "1a", 0.897, 0.827, 0.6621], ["H", "1a", 0.8535, 0.7652, -0.0016], ["H", "1a", 0.8775, 0.7156, 0.4627], ["H", "1a", 0.9345, 0.4095, 0.1887], ["H", "1a", 0.9172, 0.5068, 0.0113], ["H", "1a", 0.9171, 0.0411, 0.9091], ["H", "1a", 0.9595, 0.0272, 0.3959], ["O", "1a", 0.0239, 0.5559, 0.7789], ["O", "1a", 0.0538, 0.642, 0.217], ["O", "1a", 0.3104, 0.8324, 0.3447], ["O", "1a", 0.5457, 0.6283, 0.1322], ["O", "1a", 0.7278, 0.2032, 0.8426], ["O", "1a", 0.9173, 0.1441, 0.6223], ["N", "1a", 0.1346, 0.5834, 0.5457], ["N", "1a", 0.2657, 0.5027, 0.5902], ["N", "1a", 0.2956, 0.3712, 0.0592], ["N", "1a", 0.3066, 0.5092, 0.983]], "relaxed_in": "r²SCAN+rVV10", "starting_structure": "a measured one from the Crystallography Open Database"}, "values": {"r²SCAN_gap_without_the_coupling_eV": 2.68, "r²SCAN_gap_with_the_coupling_eV": 2.68, "valence_top_at": "zone-boundary point k = (0.5, −0.5, 0)", "conduction_bottom_at": "near k = (−0.29, 0.33, 0.29)", "valence_spin_splitting_meV": 0, "valence_spin_splitting_coefficient_α_eV_Å": "under 0.05", "conduction_spin_splitting_meV": 0}, "ground_state": {"method": "r²SCAN+rVV10", "program": "dft", "energy_above_hull_meV_per_atom": 236, "magnetic_order": "none"}, "notes_on_the_results": {"notes": ["Without the coupling, neither edge is a threefold level that lies clear of the other bands, so no split-off energy is given.", "Spins at the valence edge: the band's two branches lie within 1 meV of each other. Near the zone-boundary point k = (0.5, −0.5, 0) they have no splitting that is linear in k, or one with a coefficient under 0.05 eV Å.", "Spins at the conduction edge: the band's two branches lie within 1 meV of each other. The edge is a valley away from the k-points at which time reversal makes them meet, so it has no linear coefficient.", "The remaining notes are on the crystal's structure and ground state.", "Its volume ends 8% smaller than in the measured structure from which it began. The calculation leaves out thermal and zero-point expansion."]}, "run_times": {"this_property": ["r²SCAN single point, 2 runs (60 atoms): 18 s (3×3×3 k-mesh) and 42 s (90 k-points) on 16 vCPUs (Intel Xeon).", "r²SCAN single point with band energies, 3 runs (60 atoms, 3×3×3 k-mesh): from 13 s (bands at 15 k-points) to 61 s (bands at 108 k-points) on 16 vCPUs (Intel Xeon), summing to 1.8 min.", "r²SCAN+SOC single point with band energies (60 atoms, 3×3×3 k-mesh, with a search for the band edges over many further k-points): 2.4 min on 16 vCPUs (Intel Xeon).", "Together these used 83 vCPU-minutes."]}}